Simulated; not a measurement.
{"formula": "CaCoIrGe2", "space_group": "I-4m2", "property": "orbital make-up of the electronic states", "method": {"name": "r²SCAN, with Löwdin's projections of the states", "program": "our DFT code", "known_error": "In our tests on 61 crystals, our DFT code and VASP agreed within 0.05 eV on a centre and 1 point on a share nine times in ten, but another choice of orbitals often changes a share by 10 to 60% of itself, and typically moves a centre by 0.1 eV, or by 0.3 for an early metal's d and 0.7 for a metal's p."}, "notes": ["Our DFT code projects the states on free atoms' orbitals, made orthogonal by Löwdin's method, and our own script averages over energy, so counts and shares are approximate.", "A shell's centre is the mean energy of the middle 80% of its filled states, over all its element's atoms, and its marks are the means around their 10% and 90% points. Its count includes its share of the bonds, so a formally empty shell has one too.", "Energies are from the Fermi level, and states are counted down to −12 eV, or −17 for Ge 4s and Ge 4p. A shell may have gaps between its marks, so its centre is a mean and needn't be a level. Weight in a distant band can pull a mark far out, and the centre too.", "Densities of states are of both spins, and are converged to about 5%, except beside narrow peaks and in dips. Those at the Fermi level are averaged over about 0.1 eV, so beside a steep edge they take in its tail.", "The rest of the states lies in shells that aren't named, such as most elements' outer s, or in no orbital, as between the atoms. Most metals' empty p shells aren't projected on, so their neighbours' counts and shares take in part of that weight.", "The empty d shell of Ca is projected on for the shares, and not for the counts.", "The d shell of Ca is wide enough to take in part of the neighbours' states, so its weight at the Fermi level can be too high.", "These states are calculated without spin–orbit coupling, which would split Ir 5d.", "The remaining notes are on the crystal's structure and ground state.", "r²SCAN puts the magnetic metals Cr, Fe and Co too low in energy beside many of their compounds, so one that has been made can seem unstable, most of all where that element is among its competing phases."], "caution": "The crystal's structure or ground state is in some doubt; see the notes after the results.", "values": {"filled_shells": {"Co 3d": {"electrons_per_atom": 8.0, "centre_eV": -1.63, "lower_mark_eV": -3.4, "upper_mark_eV": -0.7}, "Ir 5d": {"electrons_per_atom": 8.2, "centre_eV": -3.36, "lower_mark_eV": -5.6, "upper_mark_eV": -1.2}, "Ge 4s": {"electrons_per_atom": 1.5, "centre_eV": -9.44, "lower_mark_eV": -11.1, "upper_mark_eV": -3.9}, "Ge 4p": {"electrons_per_atom": 3.2, "centre_eV": -3.8, "lower_mark_eV": -6.4, "upper_mark_eV": -1.3}}, "states_at_the_fermi_level_per_eV_per_atom": 0.3, "mean_states_per_eV_per_atom_in_ranges_from_the_fermi_level": {"−1.5 to 0 eV": 0.81, "−0.3 to 0 eV": 0.33, "0 to 0.3 eV": 0.33, "0 to 1.5 eV": 0.52}, "shares_at_the_fermi_level_percent": {"Co 3d": 34, "Ge 4p": 22, "Ir 5d": 17, "Ca 3d": 12, "Ge 4s": 4, "the rest": 10}, "states_at_the_fermi_level_per_eV_per_atom_of_its_element": {"Ca 3d": 0.18, "Co 3d": 0.52, "Ir 5d": 0.26, "Ge 4s": 0.031, "Ge 4p": 0.17}}, "structure": {"cell": {"a": 4.051, "c": 10.396}, "sites": [["Ca", "2a", 0, 0, 0], ["Co", "2c", 0, 0.5, 0.25], ["Ir", "2d", 0, 0.5, 0.75], ["Ge", "4e", 0, 0, 0.373]], "relaxed_in": "r²SCAN", "starting_structure": "a calculated one from the Open Quantum Materials Database"}, "ground_state": {"method": "r²SCAN", "program": "our DFT code", "energy_above_hull_meV_per_atom": 7, "magnetic_order": "antiferromagnetic", "kind_of_order_is_decided_in_this_method": false}, "notes_on_the_results": {"notes": ["Within 1.5 eV of the Fermi level the density of states, per eV and atom and averaged over about 0.1 eV, is highest (1.32) at −1.05 eV. Within 1.5 eV of the Fermi level it is lowest (0.30) at the Fermi level.", "The remaining notes are on the crystal's structure and ground state.", "The magnetic order is undecided, since the lowest states are too close to rank with confidence. Only some starts reach its moments, and DFT often gives such a metal moments that the real one lacks, so this one's may not be real."]}, "run_times": {"this_property": ["Our DFT code, r²SCAN single point with density of states, 2 runs (10 atoms, 500 k-points, 2,601-point k-mesh for the density of states, spin-polarised): 1.9 to 3.0 min each on 16 vCPUs (AMD EPYC).", "Of these, the runs added for the analysis of the shells (methods run: r²SCAN) used 30 vCPU-minutes.", "Of these, the runs added for the analysis of the Fermi level (methods run: r²SCAN) used 48 vCPU-minutes.", "A calculation may also rest on runs that weren't added for it."]}}